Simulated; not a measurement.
{"reaction": "[Y(C₂H₇O₇P₂)(H₂O)₆]²⁺ ⇌ [Y(C₂H₆O₇P₂)(H₂O)₆]⁺ + H⁺", "what": "Loss of a proton from Y(III) with 1 × 1-hydroxyethane-1,1-diphosphonate, at a net charge of +2", "ligand": {"name": "1-hydroxyethane-1,1-diphosphonate", "as_a_neutral_molecule": "C₂H₈O₇P₂", "SMILES_without_its_movable_protons,_and_with_its_donors_numbered": "[O-:1]P([O-:2])(=[O:3])C(C)([O-:7])P([O-:4])([O-:5])=[O:6]"}, "about": "An equilibrium in water at 25 °C and infinite dilution, of the sort that decides what wet etches, cleans and polishes dissolve and keep in solution. A complex here has one central atom, and is given in its lowest form found, with whatever number of bound waters that has. Ions and ligands are crossed to fill series, so many of these species would really precipitate, polymerise or react further, or form too slowly to be seen, and none of that is considered.", "series": ["Loss of a proton from M(III) with 1 × 1-hydroxyethane-1,1-diphosphonate, at a net charge of +2", "Loss of a proton from Y(III) with 1 × L, at a net charge of +2", "Loss of a proton from Y(III) with n × 1-hydroxyethane-1,1-diphosphonate, at a net charge of +4 − 2n", "Loss of a proton from Y(III) with 1 × 1-hydroxyethane-1,1-diphosphonate, at a net charge of q"], "method": {"solvent": "There are two models of the water, both inside a continuum. The fuller one gives each solute 12 explicit outer waters, beyond any that are bound to its centre. The other has no outer waters. The continuum has no hydrogen bonds, and hydrates small or highly charged ions too weakly, so without outer waters a reaction that neutralises charge is often too favourable by many powers of ten.", "structures": "The learned potential OrbMol-v2, with a cheap continuum and corrections from DFT, searched the number of bound waters, the donors, the protons' places, the shape and the conformation. The lowest forms were then relaxed in B3LYP-D4 by PySCF, in C-PCM water with SMD's radii, with def2-SVP on H to F, def2-TZVP on heavier atoms (less the main groups' f functions), and diffuse functions on N, chalcogens and halogens. They were ranked by their free energy in ωB97M-V, the main method, less 8 kJ/mol for each bound water, which is our estimate of its gain from outer waters. The lowest was given outer waters, as were any close second and any likely form with one or two more bound waters, which may last only among outer ones. The lowest of those was then taken, by that method and the potential's vibrations, or by DFT's own where those were in doubt. It's used in every method. The model with no outer waters uses the form from which that cluster was begun, which needn't be its own lowest. Except under its clusters, a species is described below as it is with no outer waters.", "outer_waters": "The learned potential searched about 250 arrangements of the outer waters on that form, and B3LYP-D4 relaxed the whole of the likeliest cluster in which the solute keeps its protons and ligands. Its vibrations are from one-sided differences of DFT's forces, less the potential's estimate of their anharmonic error. A solute X has the chemical potential of X(H₂O)₁₂, less that of (H₂O)₁₂ at a twelfth of the liquid's concentration. One minimum so stands for the liquid's many arrangements. Bound waters may come off as it relaxes, which leaves more than 12 outer ones, and those further ones are subtracted at water's own chemical potential. The solute's conformation isn't searched again among the waters, so it may keep an inner hydrogen bond that they would really open. A free ligand, or an ion with only water's ligands, usually has the mean of two or three independent searches. Any CCSD(T) value with outer waters is ωB97M-V's, plus what CCSD(T) changes in the reaction without them, in which each proton is for this counted as H₃O⁺ less H₂O. There is none if a species has another form among the waters.", "free_energies": "All methods share the terms for nuclear motion: a rigid rotor with B3LYP-D4's unscaled harmonic vibrations, from differences of its forces, with Grimme's free-rotor entropy for modes under about 100 cm⁻¹. Small imaginary wavenumbers, which waters' nearly free turns often give, count as real. The terms include the spin's multiplicity and the symmetry number, which for a complex and its clusters is that of its donors on the nearest ideal polyhedron, halved if it's chiral and its ligand isn't. A linear complex has the whole molecule's, if that is larger. Other forms, conformers and orbital degeneracy aren't counted. Solutes are at 1 mol/L, and water is the pure liquid.", "energies": "Final energies are single points by PySCF, in the def2-TZVPD basis with density fitting, in SMD's continuum of water at 25 °C, with SMD18's radii for Br and I and at least 2 Å for each metal. Elements past Kr have def2's scalar-relativistic core potentials, and there is no other relativity, no spin–orbit coupling and no counterpoise correction. The second continuum is C-PCM, with 1.2 times the van der Waals radii (1.32 Å for H, and at least 2.4 Å for metals) and no surface tensions. The values in a vacuum are on the same structures. There most ions with two or more negative charges don't bind their last electrons, which only the basis holds in.", "water": "With outer waters, a water molecule's chemical potential is the step from (H₂O)₁₂ to (H₂O)₁₃, by the means of about 16 searches of each. Without them, it's that of one molecule in the continuum, at 55.34 mol/L.", "protons": "With outer waters, the proton's chemical potential is calculated, as the step from (H₂O)₁₂ to H⁺(H₂O)₁₂. Without them it isn't calculated: its hydration free energy is −1112.5 kJ/mol, which Tissandier and colleagues derived from measurements (as given by Kelly, Cramer and Truhlar, J. Phys. Chem. B 111, 408).", "properties": "Charges, spins and Wiberg's bond orders are of ωB97M-V's orbitals in SMD, in intrinsic atomic orbitals that are built on the free atoms' Hartree–Fock orbitals. The frontier levels are that calculation's too, where the lowest empty one is often a diffuse state, and the dipole is about the centre of mass.", "tests": "Of 464 species that were searched again with twice the starts, 13 came out over 14 kJ/mol lower with outer waters, which is 2.5 powers of ten in a constant, and 13 as much higher. The largest fall was 25 kJ/mol. Of 925 searches of outer waters on ions that had several, 1 ended over 25 kJ/mol above their middle one, or the lower of two. Such a stray is left out, but wouldn't be noticed in a complex with a ligand, which nearly always has only one. In 189 reactions with no outer waters, ωB97M-V/def2-QZVPPD was 2.9 kJ/mol from the main method on average (4.2% of their free energies' mean size). In 189 reactions with no outer waters, ωB97M-V by Psi4 was 0.9 kJ/mol from the main method on average (1.3% of their free energies' mean size).", "runs": "The runs below include those on rival forms, whose warnings needn't apply to the forms that are used."}, "results": [{"model": "with 12 outer waters", "equation": "[Y(C₂H₇O₇P₂)(H₂O)₆]²⁺ ⇌ [Y(C₂H₆O₇P₂)(H₂O)₆]⁺ + H⁺", "known_error": "Against 183 pKa values of complexes and oxoacids that were measured, or follow from measured constants, ωB97M-V's values with 12 outer waters were 1.6 powers of ten off on average (26% of their mean size), with a mean error of −0.3. The other methods' average misses were: PBE0-D3(BJ) 2.2, r²SCAN-D4 2.6, CCSD(T) 2.1 (on 81). Between like-charged cases that differ only in the ion or the ligand, the 1548 changes were off by 55% of their measured mean size, and 90% of the 1221 of a power of ten or more had the right sign. Within one oxidation state, the 563 changes were off by 80% of their measured mean size, and 85% of the 362 of a power of ten or more had the right sign. The check of ωB97M-V, whose marks were 2 powers of ten, 50% and 85%, was missed. For the 27 with this case's charges, the mean error was −0.4, with a standard deviation of 1.6. For the 4 with this ligand, the mean error was +0.4. Too few have this ion to give an error for those.", "scatter": "Independent searches of one solute's outer waters scatter by about 6 kJ/mol, which here is a standard deviation of about 1.4 in the value.", "pKa": {"ωB97M-V": -1.6, "PBE0-D3(BJ)": -3.5, "r²SCAN-D4": -3.4}, "agreement": "The 3 methods agree in sign, and span 1.9, or 119% of ωB97M-V's value. They share the structures and the model of the water, whose errors aren't in that spread."}, {"model": "with no outer waters", "equation": "[Y(C₂H₇O₇P₂)(H₂O)₆]²⁺ + H₂O ⇌ [Y(C₂H₆O₇P₂)(H₂O)₇]⁺ + H⁺", "known_error": "Against 184 pKa values of complexes and oxoacids that were measured, or follow from measured constants, ωB97M-V's values with no outer waters were 3.7 powers of ten off on average (61% of their mean size), with a mean error of −1.6. The other methods' average misses were: PBE0-D3(BJ) 3.7, r²SCAN-D4 3.6, LC-ωPBE-D3(BJ) 3.8, CCSD(T) 4.3 (on 98). Between like-charged cases that differ only in the ion or the ligand, the 1583 changes were off by 91% of their measured mean size, and 87% of the 1256 of a power of ten or more had the right sign. Within one oxidation state, the 564 changes were off by 118% of their measured mean size, and 85% of the 363 of a power of ten or more had the right sign. The check of ωB97M-V, whose marks were 2 powers of ten, 50% and 85%, was missed. For the 27 with this case's charges, the mean error was −3.1, with a standard deviation of 2.6. For the 4 with this ligand, the mean error was +0.4. Too few have this ion to give an error for those.", "pKa": {"ωB97M-V": -3.2, "PBE0-D3(BJ)": 0.0, "r²SCAN-D4": -2.3, "LC-ωPBE-D3(BJ)": 0.4}, "agreement": "The 4 methods differ in sign, and span 3.6, or 112% of ωB97M-V's value. They share the structures and the model of the water, whose errors aren't in that spread.", "in_another_continuum": {"ωB97M-V in C-PCM": -7.7}}], "free_energy's_parts_kJ_per_mol": {"ωB97M-V energy in a vacuum": 599.6, "ωB97M-V SMD solvation": 504.3, "the protons' cited hydration": -1112.5, "B3LYP-D4 nuclear motion, with spin and symmetry": -9.7, "total with no outer waters": -18.4, "ωB97M-V change to the model with outer waters": 9.4, "total with 12 outer waters": -9.0}, "species": [{"species": "[Y(C₂H₇O₇P₂)(H₂O)₆]²⁺", "spin": "singlet", "coordination_number": 8, "shape": "square antiprismatic", "bonds_to_the_centre": [{"donor": "phosphoryl O of C₂H₇O₇P₂", "B3LYP-D4_lengths_Å": [2.276, 2.341], "ωB97M-V_bond_orders": [0.44, 0.37]}, {"donor": "H₂O", "B3LYP-D4_lengths_Å": [2.418, 2.418, 2.419, 2.422, 2.426, 2.426], "ωB97M-V_bond_orders": [0.29, 0.3, 0.31, 0.3, 0.3, 0.3]}], "ωB97M-V_charges_e": {"Y": 1.43, "C₂H₇O₇P₂": -0.39, "H₂O, on average": 0.16}, "the_ligands'_movable_protons_are_on": {"phosphoryl O": 3, "alcohol O": 1}, "most_positive_proton": {"on": "O", "ωB97M-V_charge_e": 0.452, "B3LYP-D4_bond_length_Å": 0.974}, "ωB97M-V_levels_eV": {"highest filled": -10.424, "lowest empty": 0.343}, "ωB97M-V_dipole_D": 22.24, "ωB97M-V_SMD_solvation_energy_kJ_per_mol": -954.6, "B3LYP-D4_zero_point_energy_kJ_per_mol": 694.5, "symmetry_number": 1.0, "searched": {"relaxations by the learned potential": 308, "constitutions ranked by DFT": 32, "forms that DFT began to relax": 9}, "other_forms": [{"form": "[Y(C₂H₇O₇P₂)(H₂O)₇]²⁺", "spin": "singlet", "shape": "dodecahedral", "donors": {"phosphoryl O of C₂H₇O₇P₂": 1, "H₂O": 7}, "the_ligands'_movable_protons_are_on": {"phosphoryl O": 3, "alcohol O": 1}, "free_energy_above_it_with_no_outer_waters_kJ_per_mol": {"ωB97M-V": 8.7, "PBE0-D3(BJ)": 2.9, "r²SCAN-D4": 2.0, "LC-ωPBE-D3(BJ)": 8.8}}, {"form": "[Y(C₂H₇O₇P₂)(H₂O)₈]²⁺", "spin": "singlet", "shape": "capped square antiprismatic", "donors": {"phosphoryl O of C₂H₇O₇P₂": 1, "H₂O": 8}, "the_ligands'_movable_protons_are_on": {"phosphoryl O": 3, "alcohol O": 1}, "free_energy_above_it_with_no_outer_waters_kJ_per_mol": {"ωB97M-V": 29.0, "PBE0-D3(BJ)": 31.1, "r²SCAN-D4": 21.7, "LC-ωPBE-D3(BJ)": 37.2}}], "B3LYP-D4_harmonic_wavenumbers_cm⁻¹": "21 45 57 82 84 89 101 109 118 124 126 129 132 141 147 150 158 163 172 181 185 195 200 210 222 226 237 241 251 256 261 267 272 280 284 286 288 290 303 309 314 320 324 347 370 376 403 415 429 431 450 462 466 480 485 495 512 512 529 629 677 789 800 819 874 896 933 982 989 1036 1071 1097 1115 1125 1188 1232 1321 1387 1435 1444 1558 1570 1570 1575 1588 1597 3047 3136 3152 3462 3633 3659 3736 3743 3746 3755 3756 3757 3758 3807 3809 3834 3835 3836 3836", "B3LYP-D4_atoms_Å": "Y 0.000 0.000 0.000; O -2.252 0.259 -0.197; P -3.309 0.387 -1.268; O -3.208 -1.009 -2.092; O -4.705 0.699 -0.874; C -2.682 1.619 -2.514; C -3.740 1.925 -3.572; O -2.336 2.784 -1.753; P -1.118 1.011 -3.279; O -0.104 0.668 -2.241; O -0.619 2.098 -4.305; O -1.459 -0.149 -4.289; H -4.627 2.352 -3.083; H -3.351 2.650 -4.303; H -4.037 1.013 -4.107; O 1.912 0.890 1.192; O -0.813 0.315 2.256; O -0.766 -2.057 -1.033; O 2.002 -0.749 -1.130; O -0.329 2.394 0.114; O 0.752 -1.863 1.360; H 0.902 -2.713 0.915; H 1.920 -0.892 -2.087; H -1.305 1.135 2.422; H 0.449 2.942 -0.066; H 2.726 1.038 0.686; H -0.144 -2.496 -1.634; H -2.303 3.561 -2.337; H 2.472 -1.523 -0.782; H -1.600 -1.956 -1.532; H -0.126 2.847 -3.924; H -1.012 2.661 -0.545; H -4.015 -1.274 -2.568; H 1.789 1.684 1.736; H -0.190 0.228 2.994; H -1.964 -0.882 -3.884; H 1.532 -1.717 1.919", "forms_compared_with_outer_waters": {"about": "Each is from its own search, and as DFT left it. Their free energies are by ωB97M-V and the learned potential's vibrations, and are unsure by about 10 kJ/mol. ", "forms": [{"form": "[Y(C₂H₇O₇P₂)(H₂O)₆]²⁺", "spin": "singlet", "shape": "square antiprismatic", "donors": {"phosphoryl O of C₂H₇O₇P₂": 2, "H₂O": 6}, "the_ligands'_movable_protons_are_on": {"phosphoryl O": 3, "alcohol O": 1}, "free_energy_kJ_per_mol": 0}, {"form": "[Y(C₂H₇O₇P₂)(H₂O)₇]²⁺", "spin": "singlet", "shape": "square antiprismatic", "donors": {"phosphoryl O of C₂H₇O₇P₂": 1, "H₂O": 7}, "the_ligands'_movable_protons_are_on": {"phosphoryl O": 3, "alcohol O": 1}, "free_energy_kJ_per_mol": 7}, {"form": "[Y(C₂H₇O₇P₂)(H₂O)₈]²⁺", "spin": "singlet", "shape": "tricapped trigonal prismatic", "donors": {"phosphoryl O of C₂H₇O₇P₂": 1, "H₂O": 8}, "the_ligands'_movable_protons_are_on": {"phosphoryl O": 3, "alcohol O": 1}, "free_energy_kJ_per_mol": 8}, {"form": "[Y(C₂H₇O₇P₂)(H₂O)₈]²⁺", "spin": "singlet", "shape": "capped square antiprismatic", "donors": {"phosphoryl O of C₂H₇O₇P₂": 1, "H₂O": 8}, "the_ligands'_movable_protons_are_on": {"phosphoryl O": 3, "alcohol O": 1}, "free_energy_kJ_per_mol": 17}]}, "its_clusters_with_outer_waters": [{"hydrogen_bonds_given_to_the_outer_waters": 13, "hydrogen_bonds_taken_from_them": 7, "ωB97M-V_charge_on_them_e": 0.67, "B3LYP-D4_bonds_to_the_centre_Å": {"phosphoryl O of C₂H₇O₇P₂": [2.279, 2.312], "H₂O": [2.413, 2.425, 2.439, 2.455, 2.463, 2.467]}, "ωB97M-V_chemical_potential_less_that_with_no_outer_waters_kJ_per_mol": -46.2}], "the_first_cluster's_B3LYP-D4_atoms_Å": "Y 0.000 0.000 0.000; O -2.271 0.272 0.333; P -3.521 0.015 -0.485; O -3.495 -1.548 -0.797; O -4.822 0.441 0.121; C -3.322 0.880 -2.122; C -4.615 0.882 -2.936; O -2.924 2.206 -1.744; P -1.904 0.182 -3.061; O -0.757 -0.115 -2.146; O -1.505 1.257 -4.138; O -2.377 -1.077 -3.858; H -5.382 1.449 -2.391; H -4.456 1.355 -3.916; H -4.983 -0.139 -3.098; O 2.070 1.237 0.096; O -0.200 1.196 2.100; O -0.943 -2.249 -0.031; O 1.672 -1.197 -1.364; O -0.335 2.302 -0.783; O 1.248 -1.414 1.585; H 0.966 -2.338 1.497; H 1.766 -0.837 -2.283; H -1.106 1.391 2.456; H -0.060 2.989 -0.139; H 2.869 0.731 0.352; H -0.519 -2.846 -0.688; H -3.014 2.827 -2.516; H 2.562 -1.192 -0.956; H -1.881 -2.182 -0.312; H -0.652 1.761 -3.904; H -1.285 2.434 -1.013; H -4.027 -1.944 -1.564; H 2.065 2.084 0.580; H 0.262 0.752 2.848; H -1.546 -1.656 -4.150; H 1.122 -1.183 2.543; O 3.732 -0.899 0.504; H 4.582 -1.225 0.833; H 3.038 -1.247 1.106; O 0.440 -3.521 -2.055; H 1.088 -2.817 -1.814; H 0.912 -4.364 -1.983; O -1.910 -0.784 4.512; H -2.257 -0.831 5.415; H -2.230 0.079 4.154; O -2.521 1.668 3.392; H -3.385 1.875 2.937; H -2.394 2.375 4.043; O 1.693 -0.283 -3.933; H 2.539 -0.256 -4.406; H 1.424 0.655 -3.816; O -4.856 2.179 2.161; H -4.862 1.563 1.380; H -4.876 3.070 1.780; O 0.966 3.533 1.298; H 0.990 4.335 1.840; H 0.530 2.835 1.840; O 0.714 2.307 -3.328; H 1.017 3.173 -3.641; H 0.480 2.413 -2.373; O 0.726 -0.495 4.041; H 1.295 -0.394 4.819; H -0.198 -0.664 4.365; O -0.256 -2.324 -4.449; H -0.043 -2.877 -3.658; H 0.419 -1.609 -4.416; O -3.081 3.840 -3.894; H -2.566 3.263 -4.483; H -2.549 4.647 -3.812; O -4.574 -2.603 -2.906; H -4.433 -3.563 -2.923; H -3.867 -2.226 -3.469"}, {"species": "[Y(C₂H₆O₇P₂)(H₂O)₇]⁺", "spin": "singlet", "coordination_number": 9, "shape": "capped square antiprismatic", "bonds_to_the_centre": [{"donor": "phosphoryl O of C₂H₆O₇P₂", "B3LYP-D4_lengths_Å": [2.302, 2.36], "ωB97M-V_bond_orders": [0.43, 0.37]}, {"donor": "H₂O", "B3LYP-D4_lengths_Å": [2.445, 2.447, 2.456, 2.47, 2.481, 2.51, 2.565], "ωB97M-V_bond_orders": [0.29, 0.29, 0.29, 0.28, 0.27, 0.25, 0.22]}], "ωB97M-V_charges_e": {"Y": 1.39, "C₂H₆O₇P₂": -1.31, "H₂O, on average": 0.13}, "the_ligands'_movable_protons_are_on": {"phosphoryl O": 2, "alcohol O": 1}, "most_positive_proton": {"on": "O", "ωB97M-V_charge_e": 0.437, "B3LYP-D4_bond_length_Å": 0.973}, "ωB97M-V_levels_eV": {"highest filled": -9.929, "lowest empty": 0.435}, "ωB97M-V_dipole_D": 27.22, "ωB97M-V_SMD_solvation_energy_kJ_per_mol": -481.2, "B3LYP-D4_zero_point_energy_kJ_per_mol": 733.6, "symmetry_number": 0.5, "searched": {"relaxations by the learned potential": 308, "constitutions ranked by DFT": 32, "forms that DFT began to relax": 9}, "other_forms": [{"form": "[Y(C₂H₆O₇P₂)(H₂O)₆]⁺", "spin": "singlet", "shape": "square antiprismatic", "donors": {"phosphoryl O of C₂H₆O₇P₂": 2, "H₂O": 6}, "the_ligands'_movable_protons_are_on": {"phosphoryl O": 2, "alcohol O": 1}, "free_energy_above_it_with_no_outer_waters_kJ_per_mol": {"ωB97M-V": -11.8, "PBE0-D3(BJ)": -17.0, "r²SCAN-D4": -10.5, "LC-ωPBE-D3(BJ)": -18.7}}, {"form": "[Y(C₂H₆O₇P₂)(H₂O)₅]⁺", "spin": "singlet", "shape": "capped trigonal prismatic", "donors": {"phosphoryl O of C₂H₆O₇P₂": 2, "H₂O": 5}, "the_ligands'_movable_protons_are_on": {"phosphoryl O": 2, "alcohol O": 1}, "free_energy_above_it_with_no_outer_waters_kJ_per_mol": {"ωB97M-V": -9.3, "PBE0-D3(BJ)": -19.2, "r²SCAN-D4": -6.9, "LC-ωPBE-D3(BJ)": -21.8}}], "B3LYP-D4_harmonic_wavenumbers_cm⁻¹": "26 50 60 69 86 95 101 111 116 120 123 133 136 145 146 156 160 166 174 175 186 198 201 205 210 214 220 227 231 234 237 248 249 254 261 268 277 284 298 304 314 324 334 339 343 357 390 404 415 433 445 451 452 472 476 492 497 503 518 531 540 545 593 606 637 784 814 831 839 864 925 976 1043 1060 1092 1102 1107 1136 1171 1211 1306 1382 1434 1442 1556 1563 1564 1568 1587 1599 1606 3042 3128 3147 3401 3419 3459 3694 3721 3741 3745 3751 3763 3764 3802 3806 3810 3823 3830 3840 3844", "B3LYP-D4_atoms_Å": "Y 0.000 0.000 0.000; O 2.138 -0.650 -0.759; P 3.028 -1.748 -0.220; O 4.413 -1.760 -1.022; O 3.358 -1.687 1.247; C 2.194 -3.362 -0.544; C 3.164 -4.539 -0.458; O 1.617 -3.266 -1.861; P 0.806 -3.517 0.683; O 0.023 -2.216 0.624; O 0.037 -4.776 0.468; O 1.559 -3.611 2.102; H 3.664 -4.571 0.520; H 2.619 -5.485 -0.599; H 3.929 -4.452 -1.242; O -0.812 1.439 -1.851; O -2.372 -0.428 -0.412; O -1.349 -0.490 2.127; O -0.936 2.047 0.960; O 1.429 0.138 2.011; O 1.598 1.921 -0.236; O -0.183 -1.200 -2.135; H 4.328 -1.655 -1.986; H 1.268 -4.137 -2.117; H 2.253 -2.911 2.163; H -0.808 2.399 -1.715; H -0.377 1.291 -2.705; H -2.923 -0.363 0.384; H -2.761 0.185 -1.056; H -0.861 -0.142 2.890; H -1.143 -1.443 2.117; H -1.529 1.954 1.722; H -0.295 2.731 1.210; H 1.819 1.020 2.110; H 2.196 -0.475 1.903; H 2.373 1.443 -0.581; H 1.399 2.605 -0.893; H 0.420 -1.981 -2.100; H -1.065 -1.554 -2.323", "its_clusters_with_outer_waters": [{"its_form_in_this_cluster": {"form": "[Y(C₂H₆O₇P₂)(H₂O)₆]⁺", "spin": "singlet", "shape": "square antiprismatic", "donors": {"phosphoryl O of C₂H₆O₇P₂": 2, "H₂O": 6}, "the_ligands'_movable_protons_are_on": {"phosphoryl O": 2, "alcohol O": 1}}, "hydrogen_bonds_given_to_the_outer_waters": 11, "hydrogen_bonds_taken_from_them": 9, "ωB97M-V_charge_on_them_e": 0.33, "B3LYP-D4_bonds_to_the_centre_Å": {"phosphoryl O of C₂H₆O₇P₂": [2.29, 2.349], "H₂O": [2.42, 2.432, 2.435, 2.446, 2.457, 2.464]}, "ωB97M-V_chemical_potential_less_that_with_no_outer_waters_kJ_per_mol": -34.9}], "the_first_cluster's_B3LYP-D4_atoms_Å": "Y 0.000 0.000 0.000; O 2.119 -0.855 -0.547; P 2.906 -1.996 0.084; O 4.266 -2.207 -0.673; O 3.172 -1.841 1.564; C 1.889 -3.537 -0.121; C 2.722 -4.806 0.064; O 1.321 -3.498 -1.442; P 0.523 -3.423 1.138; O -0.154 -2.084 0.937; O -0.374 -4.629 1.084; O 1.283 -3.459 2.545; H 3.234 -4.811 1.036; H 2.075 -5.694 0.005; H 3.478 -4.868 -0.732; O -1.298 1.154 -1.686; O -2.369 -0.602 0.251; O -1.182 0.173 3.579; O -1.032 1.750 1.362; O 1.246 0.113 2.123; O 1.362 1.943 -0.533; O -0.167 -1.332 -2.032; H 4.319 -1.940 -1.668; H 0.557 -4.132 -1.535; H 2.061 -2.842 2.509; H -1.739 1.998 -1.440; H -0.834 1.282 -2.537; H -2.638 -1.002 1.125; H -2.981 0.134 0.094; H -0.289 -0.057 3.249; H -1.764 -0.569 3.304; H -1.270 1.289 2.207; H -0.500 2.534 1.646; H 1.724 0.978 2.205; H 1.959 -0.565 2.100; H 1.941 1.784 -1.309; H 0.911 2.810 -0.683; H 0.454 -2.090 -1.889; H -1.059 -1.746 -2.117; O 2.684 -3.516 -3.853; H 2.000 -3.303 -4.505; H 2.212 -3.550 -2.988; O -3.013 -1.697 2.605; H -2.926 -2.689 2.555; H -3.915 -1.525 2.913; O -1.004 -4.884 -1.571; H -0.949 -4.972 -0.592; H -1.607 -4.121 -1.696; O 0.388 0.589 -3.873; H 0.190 -0.247 -3.385; H 0.181 0.415 -4.803; O 2.589 2.474 1.944; H 2.403 2.336 0.991; H 1.908 3.136 2.189; O 4.424 -1.556 -3.143; H 3.955 -0.693 -3.168; H 3.792 -2.211 -3.537; O -2.428 3.294 -0.443; H -2.218 2.784 0.371; H -3.356 3.564 -0.381; O -2.758 -4.368 2.352; H -1.886 -4.506 1.901; H -2.677 -4.826 3.202; O 2.862 0.740 -2.608; H 2.638 0.089 -1.899; H 2.082 0.719 -3.206; O 0.321 4.061 2.025; H 0.280 4.414 1.106; H -0.136 4.705 2.586; O -2.596 -2.522 -1.748; H -2.690 -1.891 -0.997; H -3.360 -2.369 -2.324; O 0.083 4.359 -0.682; H 0.278 5.060 -1.322; H -0.882 4.175 -0.747"}], "run_times": ["a search by a learned potential, with no result as it ran out of memory: 963 s on 16 vCPUs (AMD EPYC).", "a search by a learned potential (OrbMol-v2, with a cheap continuum), with single points and forces by B3LYP-D4 in C-PCM water in PySCF (43 atoms): 1,967 s on 32 vCPUs (AMD EPYC).", "relaxation of the likeliest forms by B3LYP-D4 in C-PCM water, in PySCF, 2 runs (42 to 43 atoms): 2,213 to 2,849 s each on 16 vCPUs (AMD EPYC).", "a search by a learned potential (OrbMol-v2, with a cheap continuum), with single points by B3LYP-D4 in C-PCM water in PySCF (3 atoms): 18 s on 8 vCPUs (AMD EPYC).", "relaxation of the likeliest forms by B3LYP-D4 in C-PCM water, in PySCF (3 atoms): 17 s on 4 vCPUs (AMD EPYC).", "vibrations by B3LYP-D4 in C-PCM water, in PySCF (3 atoms): 5 s on 4 vCPUs (AMD EPYC).", "def2-TZVPD single points in PySCF, in four functionals in SMD water, and in ωB97M-V also in C-PCM and a vacuum (3 atoms): 11 s on 4 vCPUs (AMD EPYC).", "def2-TZVPD single points in PySCF, in four functionals in SMD water, and in ωB97M-V also in C-PCM and a vacuum, 6 runs (36 to 43 atoms): 924 to 1,859 s each on 16 vCPUs (AMD EPYC, Intel Xeon).", "vibrations by B3LYP-D4 in C-PCM water, in PySCF, 11 runs (33 to 43 atoms): 1,029 to 3,037 s each on 32 vCPUs (AMD EPYC, Intel Xeon).", "a search for forms with more bound waters by a learned potential (OrbMol-v2, with a cheap continuum), with single points by B3LYP-D4 in C-PCM water in PySCF (43 atoms): 187 s on 16 vCPUs (AMD EPYC).", "a search of outer waters by a learned potential (OrbMol-v2, with a cheap continuum), 6 runs (72 to 79 atoms): 1,015 to 2,285 s each on 32 vCPUs (AMD EPYC, Intel Xeon).", "relaxation with outer waters by B3LYP-D4 in C-PCM water, in PySCF, 6 runs (72 to 79 atoms): 1,556 to 3,581 s each on 32 vCPUs (AMD EPYC, Intel Xeon).", "def2-TZVPD single points in PySCF, in three functionals in SMD water, 6 runs (72 to 79 atoms): 1,142 to 2,331 s each on 60 vCPUs (AMD EPYC, Intel Xeon).", "vibrations with outer waters by B3LYP-D4 in C-PCM water, in PySCF, 11 runs (73 to 75 atoms): 3,510 to 9,088 s each on 32 vCPUs (AMD EPYC, Intel Xeon).", "a search by a learned potential (OrbMol-v2, with a cheap continuum), with single points and forces by B3LYP-D4 in C-PCM water in PySCF (42 atoms): 1,722 s on 16 vCPUs (AMD EPYC).", "def2-TZVPD single points in PySCF, in four functionals in SMD water, and in ωB97M-V also in C-PCM and a vacuum, 2 runs (33 atoms): 1,108 to 1,211 s each on 8 vCPUs (AMD EPYC).", "vibrations with outer waters in PySCF, with no result as it ran out of memory, 2 runs: 2,268 to 3,340 s each on 32 vCPUs (AMD EPYC).", "vibrations with outer waters by B3LYP-D4 in C-PCM water, in PySCF, 2 runs (75 atoms): 3,313 to 3,790 s each on 60 vCPUs (Intel Xeon)."]}